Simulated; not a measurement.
{"formula": "YAlO3", "space_group": "Pnma", "property": "barrier to an ion's migration", "of": {"ion": "Y", "charge": 3, "mechanism": "vacancy", "path": "the easiest"}, "method": {"name": "HSE06 in a supercell, on paths from nudged elastic bands in the learned potential PET-MAD", "program": "The DFT code, with UPET 0.3.1 and ASE 3.30 for the paths", "known_error": "In our tests on 21 barriers of charged defects in insulators, nearly all of them vacancies, HSE06 missed the measured one by 0.16 eV on average and was too low in 17, where r²SCAN missed by 0.13 eV; none of those had a charge of over 2, for which supercells err more; the highest of those barriers is about 2.7 eV."}, "notes": ["The barrier is the least energy, above the lowest form of one isolated vacancy, at which the hops that were found join into an endless path. The energy to make the vacancy, its binding to other defects, and zero-point motion are left out.", "The supercell has 80 atoms and repeats every 10.4 Å, with the crystal's lattice held. The vacancy is made by removing Y³⁺, against a uniform background charge, so no polaron goes with it. A real vacancy may take a lower charge than that. The lattice is r²SCAN's, and HSE06's own could give another barrier. The potential has no notion of charge, so its own energies may be those of another charge.", "The potential's own values and the size corrections come from structures that the learned potential PET-MAD relaxed and DFT didn't. The potential was trained on r²SCAN, and has no notion of charge.", "Each energy has its own size correction, for the strain between the defect and its periodic copies, which the potential finds in a cell of 320 atoms. By a sum over point charges, the charge's interaction with its copies makes the barrier too high by about 2.1 eV divided by the static permittivity, which wasn't calculated.", "HSE06 samples the supercell's whole zone with one special k-point.", "The limiting hop is that of DFT's path, and needn't be the one that sets the potential's own barrier.", "Fixed settings of the search for hops, unless a run says otherwise: BFGS relaxes the defect's forms to 0.015 eV/Å or for 150 steps, whichever comes first. A band starts with 5 to 9 images between its ends, and has springs of 1 eV/Å² and the improved tangent. FIRE moves it to 0.3 eV/Å or for 25 steps, and then, with its top image climbing and looser limits for the others, to 0.04 eV/Å or for 80 steps. A band that passes a resting place is split there. A top image that hasn't settled is then moved on its own, by BFGS. A hop is given up if its ends relax to other places, if over 0.12 eV/Å is left on its top image, or if an atom jumps over 2.2 Å between images. In a larger cell BFGS relaxes each form and saddle to 0.01 eV/Å or for 110 steps, with a saddle kept from moving along its band. Any band still running 120 minutes into the search is stopped, and so is any relaxation at 180 minutes.", "Fixed settings of DFT's correction of a hop: it takes up to 10 quasi-Newton steps, which start from the potential's force constants and move no atom over 0.2 Å. They end once the next is predicted to change the energy by under 0.02 eV, or 0.06 after the last that is allowed, and that change is added. A saddle whose first forces reach 0.15 eV/Å (rms) is also tested by a step off it, if any step is left. HSE06 takes its own such steps after the semilocal functional's, from that one's geometry and force constants wherever it has settled the cell.", "The remaining notes are on the crystal's structure and ground state.", "The gap in r²SCAN is typically 20 to 30% too narrow, by our tests."], "caution": "Some of these results are doubtful; see the notes after them.", "values": {"barrier_eV": 3.98, "path_crosses_the_crystal": "along b", "hops_calculated_in_DFT": [{"between": "two Y sites", "length_Å": 3.73, "saddle_above_the_lowest_form_eV": 3.98}, {"between": "two Y sites", "length_Å": 3.8, "direction": "along ⟨101⟩", "saddle_above_the_lowest_form_eV": 4.0}, {"between": "two Y sites", "length_Å": 3.63, "direction": "along ⟨101⟩", "saddle_above_the_lowest_form_eV": 4.5}], "neighbours_of_the_moving_ion": {"at_the_limiting_saddle": "4 O at 2.05 to 2.18 Å, 2 more O at 2.74 Å and 4 Al at 2.78 to 2.85 Å", "nearest_other_atom_there": "O at 3.33 Å", "nearest_O_there_had_they_not_moved": "1.57 to 2.21 Å", "nearest_O_when_it_is_on_its_lattice_site": "8 at 2.25 to 2.58 Å"}, "size_correction_in_the_barrier_eV": -0.1, "by_the_learned_potential_alone": {"barrier_eV": 4.18, "energies_along_the_limiting_hop_without_size_correction_eV": [0.0, 0.54, 1.61, 3.16, 4.33, 3.27, 1.68, 0.57, 0.0], "limiting_hop_bows_by_Å": 0.1}}, "structure": {"cell": {"a": 5.326, "b": 7.378, "c": 5.18}, "sites": [["Y", "4c", 0.0528, 0.25, 0.4879], ["Al", "4a", 0, 0, 0], ["O", "4c", 0.4783, 0.25, 0.584], ["O", "8d", 0.2066, 0.5443, 0.7063]], "relaxed_in": "r²SCAN", "starting_structure": "a calculated one from the Materials Project"}, "ground_state": {"method": "r²SCAN", "program": "dft", "energy_above_hull_meV_per_atom": 0, "magnetic_order": "none"}, "notes_on_the_results": {"notes": ["For comparison, r²SCAN by the DFT code puts the limiting saddle 4.12 eV above the same form of the vacancy, with the same correction for the cell's size, where HSE06 has 3.98.", "On the vacancy as r²SCAN had relaxed it, HSE06 found forces of 0.13 eV/Å (rms), and took 1 step, which moved atoms by up to 0.03 Å. On the saddle as r²SCAN had relaxed it, HSE06 found forces of 0.07 eV/Å (rms), and took 1 step, which moved atoms by up to 0.02 Å.", "HSE06's barrier was sought only for the easiest path. In the semilocal functional, the easiest path takes 4.12 eV, and joining hops into one network in all three directions takes 4.15 eV, by a calculation that rests partly on structures which only the potential relaxed.", "The potential's own barrier is rough, as any over 3 eV is, since a potential learns few cells that are so squeezed.", "In the supercell the potential has 4.28 eV for the saddle that limits its own easiest path, and on the same structures, with no atom moved, a second potential, PET-OMat, has 4.08 eV.", "The search follows a limited number of forms and hops, and can miss a lower path. Of 6 candidate hops, 3 were followed to a saddle."]}, "run_times": {"this_property": ["HSE06 single point, 10 runs: from 9 s (20 atoms, 3×3×3 k-mesh) to 30 s (79 atoms, 1 k-point, charged cell) on 16 vCPUs (AMD EPYC), summing to 4.2 min.", "r²SCAN single point, 9 runs: from 6 s (20 atoms, 3×3×3 k-mesh) to 20 s (79 atoms, 1 k-point, charged cell) on 4 vCPUs (AMD EPYC), summing to 2.4 min.", "The learned potential PET-MAD, relaxations and nudged elastic bands for a vacancy's hops (79 atoms, at least 3 paths, minima and saddles relaxed again with 319 atoms): 12 min on 16 vCPUs (AMD EPYC).", "The learned potential PET-MAD, finite-difference Hessian to precondition DFT's steps, 4 runs (79 atoms): 52 to 58 s each on 4 vCPUs (Intel Xeon), summing to 3.6 min.", "Together these used 4.8 vCPU-hours."]}}